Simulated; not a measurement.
{"formula": "Ca2NiPd3Ga4", "space_group": "P-4m2", "property": "electric field gradients and quadrupole couplings", "method": {"name": "r²SCAN", "program": "our DFT code", "known_error": "In our tests on 74 crystals, none a known magnet or with a U, 83 quadrupole couplings lay typically 10% from the measured ones, but small ones can be far off, and in four salts with nearly degenerate d orbitals Fe's Mössbauer splittings were mostly 1.6 to 3 times too large."}, "notes": ["The gradients are for atoms at rest. Vzz is the tensor's principal value of largest size. A coupling is the size of eQVzz/h, for the isotope's tabulated quadrupole moment Q (Stone, IAEA, INDC(NDS)-0833, 2021). A site's number counts its element's sites in the structure's order.", "The gradient at Ni is less sure than the known error says. In our repeats of gradients over 0.3 × 10²¹ V/m² that passed our other checks, our DFT code's and VASP's sizes differed by over a quarter at 17 of 48 sites of Ni and 12 of 44 of Ir, against 4% of all others.", "The gradients are those of the magnetic state, whose order, uneven filling of the orbitals or slight distortion can give a site a gradient or an asymmetry that the structure's symmetry forbids. Where it makes a site's atoms differ, the largest is given. An NQR line leaves out the hyperfine field of that order, which would split it."], "caution": "Some of these results are doubtful; see the notes after them.", "structure": {"cell": {"a": 4.141, "c": 10.623}, "sites": [["Ca", "2g", 0, 0.5, 0.2456], ["Ni", "1a", 0, 0, 0], ["Pd", "1b", 0.5, 0.5, 0], ["Pd", "2g", 0, 0.5, 0.6401], ["Ga", "1c", 0.5, 0.5, 0.5], ["Ga", "1d", 0, 0, 0.5], ["Ga", "2g", 0, 0.5, 0.8767]], "relaxed_in": "r²SCAN", "starting_structure": "a calculated one from the Alexandria database"}, "values": {"sites": {"Ca": {"Vzz_1e21_V_per_m2": 1.12, "asymmetry": 0.17, "isotope": "43Ca", "quadrupole_coupling_size_MHz": 1.1, "highest_NQR_line_MHz": 0.235}, "Ni": {"Vzz_1e21_V_per_m2": -0.81, "asymmetry": 0.0, "isotope": "61Ni", "quadrupole_coupling_size_MHz": 3.18, "highest_NQR_line_MHz": 1.59}, "Pd1": {"Vzz_1e21_V_per_m2": 4.6, "asymmetry": 0.0, "isotope": "105Pd", "quadrupole_coupling_size_MHz": 73.4, "highest_NQR_line_MHz": 22.0}, "Pd2": {"Vzz_1e21_V_per_m2": -3.34, "asymmetry": 0.03, "isotope": "105Pd", "quadrupole_coupling_size_MHz": 53.3, "highest_NQR_line_MHz": 16.0}, "Ga1": {"Vzz_1e21_V_per_m2": -3.97, "asymmetry": 0.0, "Vzz_axis": "along c", "isotope": "69Ga", "quadrupole_coupling_size_MHz": 16.4, "highest_NQR_line_MHz": 8.21}, "Ga2": {"Vzz_1e21_V_per_m2": -3.97, "asymmetry": 0.0, "Vzz_axis": "along c", "isotope": "69Ga", "quadrupole_coupling_size_MHz": 16.4, "highest_NQR_line_MHz": 8.21}, "Ga3": {"Vzz_1e21_V_per_m2": -3.11, "asymmetry": 0.01, "Vzz_axis": "along c (towards a neighbouring Pd)", "isotope": "69Ga", "quadrupole_coupling_size_MHz": 12.9, "highest_NQR_line_MHz": 6.43}}}, "ground_state": {"method": "r²SCAN", "program": "our DFT code", "energy_above_hull_meV_per_atom": 44, "magnetic_order": "ferromagnetic", "kind_of_order_is_decided_in_this_method": false}, "notes_on_the_results": {"notes": ["By Löwdin's projections, Ga1's p orbital along the axis of Vzz holds 0.84 electrons, and the two across it 0.68 each on average; Ga2's p orbital along the axis of Vzz holds 0.84 electrons, and the two across it 0.68 each on average; Ga3's p orbital along the axis of Vzz holds 0.86 electrons, and the two across it 0.80 each on average. These counts move charge from anions to cations, so they compare only between sites with like neighbours, and to about 0.03 electron. In our tests an imbalance of under 0.2 electron followed the gradient poorly.", "The gradient at Pd1 and Pd2 is what is left of large parts that cancel. In our repeats of gradients over 0.3 × 10²¹ V/m² that passed our other checks, our DFT code's and VASP's sizes differed by over a quarter at 3 of 36 sites of Pd and 12 of 55 of Pt.", "At Ca, Ni, Pd1 and Pd2, a coarser mesh of k-points may change the gradient by up to a quarter, or by 0.04 × 10²¹ V/m² where it is small.", "The remaining notes are on the crystal's structure and ground state.", "The magnetic order is undecided, since the lowest states are too close to rank with confidence. DFT often gives a metal weak moments that the real one lacks, so this one's may not be real."]}, "run_times": {"this_property": ["Our DFT code, r²SCAN single point with electric field gradients, 2 runs (10 atoms, spin-polarised): 79 s (968 k-points) and 2.8 min (2,250 k-points) on 16 vCPUs (AMD EPYC).", "Our DFT code, r²SCAN single point (10 atoms, 576 k-points, spin-polarised): 76 s on 16 vCPUs (AMD EPYC).", "Together these used 87 vCPU-minutes."]}}